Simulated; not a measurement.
{"formula": "CsMn(SCN)3", "space_group": "P2_1/c", "property": "electric field gradients and quadrupole couplings", "method": {"name": "r²SCAN", "program": "dft", "known_error": "In our tests on 74 crystals, none a known magnet or with a U, 83 quadrupole couplings lay typically 10% from the measured ones, but small ones can be far off, and in four salts with nearly degenerate d orbitals Fe's Mössbauer splittings were mostly 1.6 to 3 times too large."}, "notes": ["The gradients are for atoms at rest. Vzz is the tensor's principal value of largest size. A coupling is the size of eQVzz/h, for the isotope's tabulated quadrupole moment Q (Stone, IAEA, INDC(NDS)-0833, 2021). A site's number counts its element's sites in the structure's order.", "The gradients are those of the magnetic state, whose order, uneven filling of the orbitals or slight distortion can give a site a gradient or an asymmetry that the structure's symmetry forbids. Where it makes a site's atoms differ, the largest is given. An NQR line leaves out the hyperfine field of that order, which would split it.", "The remaining notes are on the crystal's structure and ground state.", "r²SCAN can choose the wrong magnetic order, or give one to a crystal that really has none."], "caution": "The crystal's structure or ground state is in some doubt; see the notes after the results.", "values": {"sites": {"Cs": {"Vzz_1e21_V_per_m2": -3.83, "asymmetry": 0.48, "isotope": "133Cs", "quadrupole_coupling_size_MHz": 0.318, "highest_NQR_line_MHz": 0.066}, "Mn1": {"Vzz_1e21_V_per_m2": 7.2, "asymmetry": 0.23, "Vzz_axis": "at 89° to its shortest bond (to N)", "isotope": "55Mn", "quadrupole_coupling_size_MHz": 57.5, "highest_NQR_line_MHz": 17.1}, "Mn2": {"Vzz_1e21_V_per_m2": -8.8, "asymmetry": 0.2, "Vzz_axis": "towards a neighbouring N", "isotope": "55Mn", "quadrupole_coupling_size_MHz": 70.2, "highest_NQR_line_MHz": 20.9}, "C1": {"Vzz_1e21_V_per_m2": -3.34, "asymmetry": 0.06}, "C2": {"Vzz_1e21_V_per_m2": -3.29, "asymmetry": 0.09}, "C3": {"Vzz_1e21_V_per_m2": -3.34, "asymmetry": 0.07}, "N1": {"Vzz_1e21_V_per_m2": -3.02, "asymmetry": 0.3, "isotope": "14N", "quadrupole_coupling_size_MHz": 1.49, "highest_NQR_line_MHz": 1.23}, "N2": {"Vzz_1e21_V_per_m2": -3.75, "asymmetry": 0.2, "isotope": "14N", "quadrupole_coupling_size_MHz": 1.85, "highest_NQR_line_MHz": 1.49}, "N3": {"Vzz_1e21_V_per_m2": -3.37, "asymmetry": 0.15, "isotope": "14N", "quadrupole_coupling_size_MHz": 1.67, "highest_NQR_line_MHz": 1.31}, "S1": {"Vzz_1e21_V_per_m2": 21.0, "asymmetry": 0.15, "isotope": "33S", "quadrupole_coupling_size_MHz": 35.3, "highest_NQR_line_MHz": 17.7}, "S2": {"Vzz_1e21_V_per_m2": 20.5, "asymmetry": 0.19, "isotope": "33S", "quadrupole_coupling_size_MHz": 34.4, "highest_NQR_line_MHz": 17.3}, "S3": {"Vzz_1e21_V_per_m2": 21.3, "asymmetry": 0.21, "isotope": "33S", "quadrupole_coupling_size_MHz": 35.8, "highest_NQR_line_MHz": 18.0}}}, "structure": {"cell": {"a": 5.681, "b": 13.665, "c": 13.547, "beta": 109.08}, "sites": [["Cs", "4e", 0.071, 0.2206, 0.2148], ["Mn", "2a", 0, 0, 0], ["Mn", "2d", 0.5, 0, 0.5], ["C", "4e", 0.0369, 0.5961, 0.0758], ["C", "4e", 0.3236, 0.5494, 0.738], ["C", "4e", 0.4812, 0.6224, 0.4944], ["N", "4e", 0.1535, 0.0611, 0.426], ["N", "4e", 0.2093, 0.5028, 0.6654], ["N", "4e", 0.2783, 0.5911, 0.4738], ["S", "4e", 0.239, 0.1671, 0.9776], ["S", "4e", 0.2956, 0.6482, 0.0783], ["S", "4e", 0.4797, 0.6157, 0.8383]], "relaxed_in": "r²SCAN", "starting_structure": "a measured one from the Crystallography Open Database"}, "ground_state": {"method": "r²SCAN", "program": "dft", "energy_above_hull_meV_per_atom": 175, "magnetic_order": "antiferromagnetic"}, "notes_on_the_results": {"notes": ["By Löwdin's projections, Mn1's d orbitals hold 5.22 electrons, and dxy + dx²−y² − (dxz + dyz)/2 − dz² is +0.01, with z along the axis of Vzz; Mn2's d orbitals hold 5.26 electrons, and dxy + dx²−y² − (dxz + dyz)/2 − dz² is 0.00, with z along the axis of Vzz. These counts move charge from anions to cations, so they compare only between sites with like neighbours, and to about 0.03 electron. A positive imbalance makes Vzz more positive, but uneven p orbitals, which aren't counted, often outweigh it.", "The remaining notes are on the crystal's structure and ground state.", "Without a U, the gap in r²SCAN of a compound with moments on an open d shell can be several times too narrow."]}, "run_times": {"this_property": ["r²SCAN single point with electric field gradients (88 atoms, 24 k-points, spin-polarised): 4.0 min on 16 vCPUs (AMD EPYC).", "r²SCAN single point (88 atoms, 24 k-points, spin-polarised): 5.5 min on 16 vCPUs (AMD EPYC).", "Together these used 2.5 vCPU-hours."]}}